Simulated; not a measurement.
{"formula": "ScRh3O6", "space_group": "Cmmm", "property": "orbital make-up of the electronic states", "method": {"name": "r²SCAN, with Löwdin's projections of the states", "program": "our DFT code", "known_error": "In our tests on 61 crystals, our DFT code and VASP agreed within 0.05 eV on a centre and 1 point on a share nine times in ten, but another choice of orbitals often changes a share by 10 to 60% of itself, and typically moves a centre by 0.1 eV, or by 0.3 for an early metal's d and 0.7 for a metal's p."}, "notes": ["Our DFT code projects the states on free atoms' orbitals, made orthogonal by Löwdin's method, and our own script averages over energy, so counts and shares are approximate.", "A shell's centre is the mean energy of the middle 80% of its filled states, over all its element's atoms, and its marks are the means around their 10% and 90% points. Its count includes its share of the bonds, so a formally empty shell has one too.", "What a shell has below the lowest energy that is counted, as in the 2s bands of N, O and F, is left out, so its count can be short.", "Energies are from the Fermi level, and states are counted down to −12 eV. A shell may have gaps between its marks, so its centre is a mean and needn't be a level. Weight in a distant band can pull a mark far out, and the centre too.", "Densities of states are of both spins, and are converged to about 5%, except beside narrow peaks and in dips. Those at the Fermi level are averaged over about 0.1 eV, so beside a steep edge they take in its tail.", "The rest of the states lies in shells that aren't named, such as most elements' outer s, or in no orbital, as between the atoms. Most metals' empty p shells aren't projected on, so their neighbours' counts and shares take in part of that weight.", "The d shell of Sc is wide enough to take in part of the neighbours' states, so its weight in the filled states and at the Fermi level can be too high.", "The remaining notes are on the crystal's structure and ground state.", "Without a U, r²SCAN can turn an insulating oxide or halide with moments into a metal.", "r²SCAN can give a metal moments that are too large, or that the real one lacks, and can choose the wrong order."], "caution": "The crystal's structure or ground state is in some doubt; see the notes after the results.", "structure": {"cell": {"a": 7.01, "b": 9.928, "c": 3.179}, "sites": [["Sc", "2a", 0, 0, 0], ["Rh", "2b", 0.5, 0, 0], ["Rh", "4f", 0.25, 0.25, 0.5], ["O", "4j", 0, 0.1436, 0.5], ["O", "8p", 0.2063, 0.3705, 0]], "relaxed_in": "r²SCAN", "starting_structure": "a calculated one from the Alexandria database"}, "values": {"filled_shells": {"Sc 3d": {"electrons_per_atom": 1.1, "centre_eV": -4.24, "lower_mark_eV": -6.5, "upper_mark_eV": -1.0}, "Rh 4d": {"electrons_per_atom": 7.3, "centre_eV": -2.37, "lower_mark_eV": -6.5, "upper_mark_eV": -0.3}, "O 2p": {"electrons_per_atom": 4.9, "centre_eV": -4.44, "lower_mark_eV": -6.8, "upper_mark_eV": -1.4}}, "states_at_the_fermi_level_per_eV_per_atom": 0.36, "mean_states_per_eV_per_atom_in_ranges_from_the_fermi_level": {"−1.5 to 0 eV": 1.06, "−0.3 to 0 eV": 1.1, "0 to 0.3 eV": 0.17, "0 to 1.5 eV": 0.13}, "shares_at_the_fermi_level_percent": {"Rh 4d": 66, "O 2p": 29, "Sc 3d": 1, "the rest": 4}, "states_at_the_fermi_level_per_eV_per_atom_of_its_element": {"Sc 3d": 0.023, "Rh 4d": 0.8, "O 2p": 0.17}}, "ground_state": {"method": "r²SCAN", "program": "our DFT code", "energy_above_hull_meV_per_atom": 47, "magnetic_order": "antiferromagnetic", "kind_of_order_is_decided_in_this_method": false}, "notes_on_the_results": {"notes": ["Within 1.5 eV of the Fermi level the density of states, per eV and atom and averaged over about 0.1 eV, is highest (1.40) at −0.50 eV. It stays above half of that from −1.53 to −0.03 eV, which reaches beyond those 1.5 eV. Within 1.5 eV of the Fermi level it is lowest (0.000) at the upper end of that range.", "The remaining notes are on the crystal's structure and ground state.", "The magnetic order is undecided, since the lowest states are too close to rank with confidence.", "The ground state leaves out spin–orbit coupling, which is strong on Rh, and can change or remove the moments, and with them the order and any gap."]}, "run_times": {"this_property": ["Our DFT code, r²SCAN single point with density of states (40 atoms, 6×6×6 k-mesh, 11×11×11 k-mesh for the density of states, spin-polarised): 4.8 min on 16 vCPUs (AMD EPYC)."]}}